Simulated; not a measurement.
{"material": "amorphous Si₅₀Mg₃₉B₁₁ oxide", "family": "silicate glasses and oxynitrides", "design": {"base": "Si", "second": "Mg", "second_percent": 39, "third": "B", "third_percent": 11, "fourth": null, "fourth_percent": 0, "nitrogen": 0}, "nominal_atomic_percent": {"B": 4.31, "Mg": 15.26, "O": 60.86, "Si": 19.57}, "method": "One cell of this glass, which learned potentials quenched from the melt and DFT then relaxed. One cell's values scatter about the glass's. Springs kept the hot anions from pairing. So fast a quench leaves more disorder than a real glass has, and the composition may really crystallise or unmix. VASP then calculated the cells in r²SCAN+rVV10 at one k-point, without spin. A cell counts as relaxed if no force is over 0.15 eV/Å. A learned potential proposes how the ions follow a strain or a field, and directions in which it slides are pinned. That can leave one cell's modulus a fifth too high. The moduli are Voigt's averages, an upper bound. Neighbours are counted within 1.32 times the cation's usual distance to its three nearest anions, and their means are over the cations. The mean bond length averages each kind of bond's median. The formation energy is from the elements' crystals and molecules, whose runs had their own cutoff and k-meshes, with no correction. The electrons' responses are plain r²SCAN's. The spectrum is of independent electrons on a finer mesh, with the empty bands raised by HSE06's shift. Tauc's line is fitted where α is 30,000 to 200,000 per cm, and no gap is given where it ends well below the cells' lowest transitions. The index is at 633 nm, from ε∞ in a finite field, with that spectrum's dispersion.", "check_against_measurements": {"summary": "Against measurements on dense films and bulk glasses of oxides and oxynitrides, this method's mean error, and its root-mean-square error in a change, were: density 1% low and 5% (45 cases); Young's modulus 18% low and 21% (29 cases); index 1% high and 3% (34 cases); dielectric constant κ 3% low and 37% (76 cases); Tauc gap 13% low and 23% (31 cases, and 1 with no value). Over amorphous materials of all sorts, they were 1% high and 2% for 50 bond lengths, and 1% high and 13% for 53 coordination numbers. No formation energy or thermal conductivity was compared.", "properties": {"density": {"bar": "met", "least_change_taken_as_resolved": "12%"}, "Young's modulus": {"bar": "missed, with an error in a change of 21% (23% among films), against a bar of 11% and 64% for predicting no change", "least_change_taken_as_resolved": "26%"}, "refractive index": {"bar": "missed, with an error in a change of 4.1% among films, against a bar of 3.5% and 19% for predicting no change", "least_change_taken_as_resolved": "7%"}, "dielectric constant κ": {"bar": "missed, with an error in a change of 37% (45% among films), against a bar of 15% and 90% for predicting no change", "least_change_taken_as_resolved": "57%"}, "Tauc gap": {"bar": "missed, with an error in a change of 23%, against a bar of 9% and 39% for predicting no change", "least_change_taken_as_resolved": "26%"}, "mean bond length": {"bar": "missed, with an error in a change of 2.7% among films, against a bar of 2% and 22% for predicting no change", "least_change_taken_as_resolved": "4%"}, "mean coordination number": {"bar": "missed, with an error in a change of 13% (15% among films), against a bar of 10% and 69% for predicting no change", "least_change_taken_as_resolved": "17%"}}}, "atoms_in_the_cell": {"B": 4, "Mg": 15, "O": 59, "Si": 19}, "density_g_per_cm3": 2.724, "youngs_modulus_gpa": 86.888, "mean_coordination": 4.289, "mean_bond_length_angstrom": 1.796, "formation_energy_ev_per_atom": -2.935, "static_dielectric_constant": 7.003, "refractive_index": 1.581, "tauc_gap_ev": 6.139, "bulk_modulus_gpa": 57.432, "shear_modulus_gpa": 34.815, "electronic_dielectric_constant": 2.466, "hse06_gap_between_levels_at_gamma_ev": 5.472, "failures": [], "structure_from_the_learned_potential": {"cubic_cell_side_angstrom": 10.494, "positions_angstrom": {"B": [[5.83, 4.604, 3.472], [5.75, 6.188, 1.734], [5.791, 10.137, 9.938], [8.047, 4.234, 4.585]], "Mg": [[7.748, 1.892, 9.829], [3.751, 2.598, 2.703], [9.148, 9.729, 7.283], [8.668, 3.385, 2.078], [1.347, 9.102, 6.809], [1.423, 5.439, 6.582], [5.964, 0.689, 7.276], [5.403, 2.402, 5.026], [7.731, 7.813, 0.101], [9.501, 4.728, 9.796], [7.516, 6.552, 3.466], [4.297, 7.535, 3.516], [2.62, 2.01, 6.286], [9.401, 7.029, 5.577], [9.567, 0.146, 0.96]], "O": [[1.367, 3.532, 5.748], [2.73, 10.426, 6.085], [4.86, 3.827, 3.877], [9.059, 6.572, 9.661], [6.032, 0.583, 5.254], [0.309, 1.503, 4.616], [2.42, 7.087, 7.059], [3.962, 7.085, 9.368], [5.303, 3.487, 9.363], [10.4, 9.508, 5.468], [5.448, 1.747, 2.216], [2.667, 9.162, 8.495], [4.841, 8.228, 7.166], [8.177, 1.514, 1.768], [0.445, 7.616, 2.705], [5.462, 4.904, 7.155], [0.776, 7.998, 9.802], [0.534, 4.729, 8.408], [10.086, 7.79, 7.377], [8.696, 7.948, 3.923], [7.394, 1.935, 7.87], [7.295, 3.27, 5.513], [3.551, 1.616, 4.434], [4.636, 7.151, 1.546], [7.195, 9.567, 7.01], [6.715, 10.016, 2.844], [4.571, 2.42, 6.93], [7.035, 6.671, 1.535], [3.059, 4.221, 8.045], [0.477, 6.109, 4.961], [7.206, 4.233, 3.292], [1.528, 5.281, 2.552], [1.553, 2.277, 8.805], [0.324, 0.159, 7.815], [5.601, 5.98, 3.293], [1.851, 10.144, 3.648], [6.186, 8.355, 4.92], [5.728, 8.794, 10.397], [7.66, 3.755, 0.06], [8.937, 8.754, 1.287], [6.664, 0.419, 0.232], [9.637, 1.494, 9.878], [8.133, 5.532, 5.047], [2.08, 4.368, 0.039], [2.658, 7.107, 4.112], [8.832, 9.078, 9.209], [7.162, 6.967, 7.033], [10.21, 4.025, 1.064], [5.426, 4.916, 1.117], [4.328, 9.591, 3.88], [8.039, 4.5, 7.762], [1.147, 0.066, 10.318], [1.978, 2.748, 2.058], [5.183, 0.116, 8.903], [9.586, 2.706, 6.612], [6.485, 5.829, 9.354], [3.058, 8.896, 0.543], [9.354, 3.604, 4.162], [9.955, 10.131, 2.945]], "Si": [[10.447, 2.942, 5.232], [0.369, 10.44, 4.253], [6.341, 8.302, 6.591], [1.304, 4.066, 1.494], [1.88, 9.155, 9.948], [9.594, 8.505, 2.719], [4.332, 7.96, 0.191], [6.812, 5.581, 7.774], [3.492, 7.8, 7.964], [4.603, 3.723, 7.902], [6.232, 4.488, 10.291], [1.759, 3.91, 9.032], [6.694, 0.861, 1.864], [8.062, 3.057, 6.944], [0.494, 1.054, 9.121], [9.834, 7.812, 9.006], [1.292, 6.513, 3.6], [5.927, 9.862, 4.242], [3.128, 0.054, 4.528]]}}, "structure_relaxed_by_dft": {"cubic_cell_side_angstrom": 10.475, "positions_angstrom": {"B": [[5.816, 4.586, 3.46], [5.734, 6.177, 1.741], [5.773, 10.121, 9.922], [8.037, 4.216, 4.567]], "Mg": [[7.725, 1.89, 9.796], [3.732, 2.579, 2.689], [9.128, 9.739, 7.281], [8.645, 3.387, 2.049], [1.336, 9.074, 6.799], [1.429, 5.433, 6.571], [5.924, 0.69, 7.262], [5.397, 2.388, 4.996], [7.71, 7.806, 0.102], [9.478, 4.72, 9.77], [7.516, 6.527, 3.452], [4.302, 7.503, 3.534], [2.612, 1.987, 6.242], [9.376, 7.025, 5.576], [9.551, 0.152, 0.949]], "O": [[1.388, 3.541, 5.737], [2.737, 10.373, 6.064], [4.836, 3.814, 3.856], [9.026, 6.561, 9.639], [6.024, 0.575, 5.244], [0.35, 1.504, 4.623], [2.405, 7.081, 7.05], [3.944, 7.069, 9.363], [5.298, 3.472, 9.336], [10.375, 9.497, 5.46], [5.437, 1.73, 2.217], [2.657, 9.151, 8.485], [4.833, 8.206, 7.156], [8.175, 1.51, 1.772], [0.447, 7.614, 2.711], [5.459, 4.899, 7.131], [0.773, 7.979, 9.799], [0.531, 4.727, 8.398], [10.076, 7.786, 7.365], [8.673, 7.937, 3.919], [7.381, 1.915, 7.843], [7.276, 3.249, 5.493], [3.549, 1.594, 4.413], [4.619, 7.135, 1.559], [7.177, 9.558, 7.017], [6.722, 9.987, 2.831], [4.561, 2.409, 6.906], [7.021, 6.66, 1.533], [3.06, 4.231, 8.032], [0.459, 6.09, 4.956], [7.192, 4.211, 3.273], [1.533, 5.287, 2.554], [1.565, 2.286, 8.814], [0.337, 0.174, 7.794], [5.6, 5.97, 3.303], [1.849, 10.108, 3.627], [6.184, 8.335, 4.918], [5.716, 8.774, 10.383], [7.643, 3.746, 0.07], [8.922, 8.741, 1.281], [6.661, 0.418, 0.226], [9.615, 1.518, 9.853], [8.123, 5.514, 5.037], [2.095, 4.378, 0.051], [2.652, 7.11, 4.133], [8.82, 9.078, 9.198], [7.163, 6.957, 7.025], [10.191, 4.046, 1.059], [5.404, 4.898, 1.127], [4.334, 9.555, 3.854], [8.026, 4.483, 7.754], [1.132, 0.072, 10.305], [1.948, 2.743, 2.067], [5.151, 0.123, 8.894], [9.58, 2.717, 6.591], [6.463, 5.821, 9.344], [3.05, 8.894, 0.554], [9.345, 3.586, 4.14], [9.929, 10.127, 2.94]], "Si": [[10.448, 2.95, 5.213], [0.373, 10.426, 4.243], [6.334, 8.288, 6.586], [1.302, 4.077, 1.495], [1.871, 9.143, 9.939], [9.573, 8.499, 2.717], [4.318, 7.945, 0.205], [6.805, 5.573, 7.766], [3.482, 7.787, 7.957], [4.597, 3.715, 7.875], [6.213, 4.477, 10.279], [1.766, 3.919, 9.024], [6.693, 0.854, 1.858], [8.049, 3.044, 6.923], [0.497, 1.071, 9.105], [9.814, 7.8, 8.993], [1.289, 6.508, 3.609], [5.93, 9.836, 4.226], [3.132, 0.027, 4.503]]}}, "run_times": ["melt and quench on the learned potential PET-MAD-S 1.6 (with VASP's single points, to correct its pressure), 6 runs (97 to 102 atoms): 5,078 to 7,104 s each on 4 vCPUs (AMD EPYC).", "r²SCAN+rVV10 relaxation in VASP, 6 runs (97 to 102 atoms): 211 to 591 s each on 16 vCPUs (AMD EPYC, Intel Xeon).", "r²SCAN response to a field in VASP, 4 runs (97 to 100 atoms): 903 to 1,983 s each on 16 vCPUs (AMD EPYC, Intel Xeon).", "r²SCAN+rVV10 force constants in VASP, 4 runs (97 to 100 atoms): 374 to 542 s each on 16 vCPUs (AMD EPYC, Intel Xeon).", "r²SCAN+rVV10 elastic constants in VASP, 6 runs (97 to 102 atoms): 549 to 980 s each on 16 vCPUs (AMD EPYC, Intel Xeon).", "HSE06 levels in VASP, 4 runs (97 to 100 atoms): 110 to 130 s each on 16 vCPUs (AMD EPYC).", "r²SCAN optical spectrum in VASP, 4 runs (97 to 100 atoms): 458 to 660 s each on 16 vCPUs (AMD EPYC)."]}